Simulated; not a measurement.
{"material": "amorphous Al₃₁Si₁₆Te₅₃ oxide", "family": "optical oxide films and glasses", "design": {"base": "Te", "second": "Al", "second_percent": 31, "third": "Si", "third_percent": 16, "fourth": null, "fourth_percent": 0}, "nominal_atomic_percent": {"Al": 10.9, "O": 64.85, "Si": 5.62, "Te": 18.63}, "method": "One cell of this glass, which learned potentials quenched from the melt and DFT then relaxed. One cell's values scatter about the glass's. Springs kept the hot anions from pairing. So fast a quench leaves more disorder than a real glass has, and the composition may really crystallise or unmix. VASP then calculated the cells in r²SCAN+rVV10 at one k-point, without spin. A cell counts as relaxed if no force is over 0.15 eV/Å. A learned potential proposes how the ions follow a strain or a field, and directions in which it slides are pinned. That can leave one cell's modulus a fifth too high. The moduli are Voigt's averages, an upper bound. Neighbours are counted within 1.32 times the cation's usual distance to its three nearest anions, and their means are over the cations. The mean bond length averages each kind of bond's median. The formation energy is from the elements' crystals and molecules, whose runs had their own cutoff and k-meshes, with no correction. The electrons' responses are plain r²SCAN's. The spectrum is of independent electrons on a finer mesh, with the empty bands raised by HSE06's shift. Tauc's line is fitted where α is 30,000 to 200,000 per cm, and no gap is given where it ends well below the cells' lowest transitions. The index is at 633 nm, from ε∞ in a finite field, with that spectrum's dispersion.", "check_against_measurements": {"summary": "Against measurements on dense films and bulk glasses of oxides and oxynitrides, this method's mean error, and its root-mean-square error in a change, were: density 1% low and 5% (45 cases); Young's modulus 18% low and 21% (29 cases); index 1% high and 3% (34 cases); dielectric constant κ 3% low and 37% (76 cases); Tauc gap 13% low and 23% (31 cases, and 1 with no value). Over amorphous materials of all sorts, they were 1% high and 2% for 50 bond lengths, and 1% high and 13% for 53 coordination numbers. No formation energy or thermal conductivity was compared.", "properties": {"density": {"bar": "met", "least_change_taken_as_resolved": "12%"}, "Young's modulus": {"bar": "missed, with an error in a change of 21% (23% among films), against a bar of 11% and 64% for predicting no change", "least_change_taken_as_resolved": "26%"}, "refractive index": {"bar": "missed, with an error in a change of 4.1% among films, against a bar of 3.5% and 19% for predicting no change", "least_change_taken_as_resolved": "7%"}, "dielectric constant κ": {"bar": "missed, with an error in a change of 37% (45% among films), against a bar of 15% and 90% for predicting no change", "least_change_taken_as_resolved": "57%"}, "Tauc gap": {"bar": "missed, with an error in a change of 23%, against a bar of 9% and 39% for predicting no change", "least_change_taken_as_resolved": "26%"}, "mean bond length": {"bar": "missed, with an error in a change of 2.7% among films, against a bar of 2% and 22% for predicting no change", "least_change_taken_as_resolved": "4%"}, "mean coordination number": {"bar": "missed, with an error in a change of 13% (15% among films), against a bar of 10% and 69% for predicting no change", "least_change_taken_as_resolved": "17%"}}}, "atoms_in_the_cell": {"Al": 12, "O": 66, "Si": 5, "Te": 19}, "density_g_per_cm3": 4.403, "youngs_modulus_gpa": 59.034, "mean_coordination": 3.917, "mean_bond_length_angstrom": 1.831, "formation_energy_ev_per_atom": -1.987, "static_dielectric_constant": 10.158, "refractive_index": 1.887, "tauc_gap_ev": 4.0, "bulk_modulus_gpa": 36.226, "shear_modulus_gpa": 24.029, "electronic_dielectric_constant": 3.417, "hse06_gap_between_levels_at_gamma_ev": 3.965, "failures": [], "structure_from_the_learned_potential": {"cubic_cell_side_angstrom": 11.3, "positions_angstrom": {"Al": [[5.435, 2.89, 7.722], [9.667, 10.069, 8.013], [8.023, 9.012, 2.4], [3.84, 1.469, 3.837], [3.479, 7.784, 9.764], [10.983, 10.084, 10.577], [3.395, 5.556, 1.483], [8.711, 6.047, 1.713], [1.277, 8.837, 3.729], [6.174, 6.427, 2.611], [1.118, 8.233, 7.948], [1.196, 3.463, 2.455]], "O": [[2.481, 1.148, 5.038], [7.172, 0.876, 1.26], [2.656, 5.199, 7.855], [9.419, 4.911, 9.07], [9.454, 9.912, 9.746], [1.875, 4.801, 1.648], [0.803, 10.25, 4.718], [5.582, 4.161, 8.923], [1.657, 7.801, 6.282], [0.876, 9.182, 2.073], [2.628, 8.662, 8.597], [9.707, 5.611, 4.653], [9.226, 9.546, 3.605], [0.381, 7.327, 3.92], [0.392, 8.523, 10.839], [0.266, 2.375, 1.335], [8.697, 3.365, 4.428], [8.058, 9.612, 0.76], [9.987, 0.916, 3.019], [6.555, 10.425, 9.884], [8.596, 5.689, 11.229], [5.569, 7.37, 1.198], [0.434, 2.046, 8.09], [2.01, 0.466, 0.407], [3.007, 7.301, 1.617], [4.782, 0.606, 11.062], [9.415, 2.249, 9.402], [9.645, 0.438, 7.49], [7.66, 7.036, 9.086], [2.994, 4.741, 4.87], [4.199, 0.622, 2.27], [0.612, 5.192, 6.055], [5.734, 7.394, 4.051], [0.117, 3.594, 3.833], [3.22, 9.958, 6.292], [0.349, 6.678, 8.462], [9.711, 2.991, 6.824], [5.649, 1.305, 8.45], [7.766, 3.163, 11.235], [6.517, 9.843, 2.972], [7.704, 0.435, 4.639], [0.649, 11.037, 9.455], [4.866, 2.908, 4.056], [11.158, 5.768, 10.821], [4.941, 6.891, 9.305], [4.566, 5.321, 2.862], [5.542, 5.165, 5.311], [5.371, 2.975, 1.185], [3.95, 8.997, 10.961], [10.615, 11.195, 0.585], [9.897, 7.46, 1.286], [6.894, 2.819, 6.674], [2.945, 8.547, 4.147], [4.164, 4.992, 11.279], [2.359, 6.548, 10.355], [11.119, 9.275, 7.553], [2.564, 2.371, 2.763], [3.994, 3.104, 6.796], [7.798, 7.291, 2.568], [4.331, 7.519, 6.241], [7.104, 5.009, 1.994], [8.28, 9.226, 7.284], [4.924, 0.295, 4.735], [9.695, 4.664, 2.215], [2.968, 1.147, 8.918], [6.844, 7.066, 6.515]], "Si": [[9.974, 4.253, 3.741], [10.108, 1.888, 7.959], [5.59, 6.79, 5.501], [3.07, 8.387, 5.74], [4.492, 4.43, 4.254]], "Te": [[2.282, 3.896, 6.453], [4.261, 8.707, 1.492], [7.116, 2.83, 1.802], [11.014, 6.733, 5.585], [1.351, 5.325, 9.405], [4.751, 11.228, 9.323], [8.227, 4.001, 6.198], [9.565, 11.168, 4.495], [3.685, 1.819, 0.926], [0.528, 0.571, 1.865], [9.526, 3.738, 10.693], [1.733, 11.164, 6.139], [6.288, 10.397, 4.739], [9.631, 6.719, 9.921], [6.81, 8.296, 8.015], [5.705, 5.425, 10.3], [1.353, 1.416, 9.823], [7.952, 11.182, 11.063], [0.492, 7.474, 1.138]]}}, "structure_relaxed_by_dft": {"cubic_cell_side_angstrom": 11.416, "positions_angstrom": {"Al": [[5.509, 3.009, 7.838], [9.783, 10.143, 8.117], [8.068, 9.124, 2.409], [3.887, 1.502, 3.874], [3.481, 7.863, 9.844], [11.105, 10.161, 10.695], [3.432, 5.578, 1.499], [8.783, 6.13, 1.722], [1.289, 8.864, 3.773], [6.227, 6.522, 2.607], [1.13, 8.327, 8.003], [1.214, 3.458, 2.49]], "O": [[2.565, 1.102, 5.087], [7.265, 0.956, 1.223], [2.664, 5.279, 7.913], [9.481, 4.936, 9.182], [9.587, 9.985, 9.852], [1.937, 4.774, 1.675], [0.862, 10.321, 4.731], [5.618, 4.302, 9.019], [1.695, 7.86, 6.353], [0.874, 9.184, 2.114], [2.632, 8.747, 8.679], [9.858, 5.666, 4.709], [9.273, 9.626, 3.636], [0.411, 7.35, 3.999], [0.369, 8.586, 10.991], [0.263, 2.363, 1.386], [8.808, 3.423, 4.521], [8.122, 9.771, 0.783], [10.078, 0.855, 3.043], [6.62, 10.643, 10.03], [8.711, 5.78, 11.346], [5.579, 7.466, 1.218], [0.414, 1.996, 8.205], [2.064, 0.498, 0.488], [3.02, 7.323, 1.623], [4.753, 0.582, 11.204], [9.519, 2.296, 9.513], [9.716, 0.411, 7.637], [7.754, 7.076, 9.103], [3.045, 4.819, 4.958], [4.294, 0.672, 2.307], [0.649, 5.201, 6.11], [5.816, 7.469, 4.07], [0.094, 3.635, 3.833], [3.252, 10.024, 6.307], [0.354, 6.765, 8.519], [9.786, 2.947, 6.913], [5.687, 1.459, 8.653], [7.828, 3.25, 11.313], [6.572, 9.963, 2.999], [7.802, 0.401, 4.668], [0.717, 11.1, 9.607], [4.859, 2.975, 4.097], [11.25, 5.831, 10.87], [4.97, 6.99, 9.422], [4.609, 5.39, 2.891], [5.599, 5.246, 5.341], [5.425, 3.011, 1.168], [3.928, 9.039, 11.09], [10.79, 11.298, 0.585], [10.017, 7.513, 1.36], [6.971, 2.918, 6.779], [2.964, 8.575, 4.184], [4.213, 5.092, 11.39], [2.366, 6.596, 10.401], [11.249, 9.379, 7.62], [2.56, 2.336, 2.807], [4.072, 3.207, 6.894], [7.845, 7.395, 2.524], [4.392, 7.596, 6.269], [7.15, 5.102, 1.975], [8.398, 9.287, 7.376], [5.036, 0.348, 4.743], [9.725, 4.729, 2.264], [2.986, 1.167, 9.055], [6.919, 7.171, 6.537]], "Si": [[10.065, 4.307, 3.779], [10.199, 1.867, 8.071], [5.657, 6.873, 5.527], [3.105, 8.441, 5.783], [4.531, 4.51, 4.298]], "Te": [[2.358, 3.956, 6.535], [4.233, 8.749, 1.489], [7.165, 2.917, 1.759], [11.169, 6.744, 5.652], [1.341, 5.406, 9.448], [4.831, 0.014, 9.436], [8.361, 4.026, 6.299], [9.652, 11.237, 4.511], [3.699, 1.803, 0.961], [0.542, 0.569, 1.886], [9.598, 3.77, 10.795], [1.777, 11.233, 6.143], [6.355, 10.525, 4.757], [9.713, 6.748, 10.004], [6.921, 8.355, 8.055], [5.739, 5.54, 10.405], [1.351, 1.394, 9.914], [8.042, 11.331, 11.193], [0.471, 7.528, 1.15]]}}, "run_times": ["melt and quench on the learned potential PET-MAD-S 1.6 (with VASP's single points, to correct its pressure), 6 runs (97 to 102 atoms): 10,353 to 11,316 s each on 4 vCPUs (AMD EPYC).", "r²SCAN+rVV10 relaxation in VASP, 6 runs (97 to 102 atoms): 433 to 1,864 s each on 16 vCPUs (AMD EPYC, Intel Xeon).", "r²SCAN response to a field in VASP, 4 runs (97 to 102 atoms): 1,085 to 2,059 s each on 16 vCPUs (AMD EPYC).", "r²SCAN+rVV10 force constants in VASP, 4 runs (97 to 102 atoms): 503 to 1,031 s each on 16 vCPUs (AMD EPYC).", "r²SCAN+rVV10 elastic constants in VASP, 6 runs (97 to 102 atoms): 626 to 1,027 s each on 16 vCPUs (AMD EPYC, Intel Xeon).", "HSE06 levels in VASP, 4 runs (97 to 102 atoms): 145 to 281 s each on 16 vCPUs (AMD EPYC).", "r²SCAN optical spectrum in VASP, 4 runs (97 to 102 atoms): 480 to 773 s each on 16 vCPUs (AMD EPYC)."]}